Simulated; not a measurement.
{"formula": "CoAmO3", "space_group": "C2/m", "property": "effective masses", "method": {"name": "r²SCAN+U without spin–orbit coupling or phonons, as the bare bands' conductivity masses, averaged over each edge's carriers at 300 K", "program": "The DFT code and BoltzTraP2 26.3.1", "known_error": "Our tests don't cover masses that fail their checks, or that are from a gap under 0.1 eV."}, "notes": ["Carrier masses, by BoltzTraP2 on the DFT code's bands in r²SCAN+U without spin–orbit coupling, whose gap is 0.08 eV. They are averaged over the carriers in all of a band edge's valleys at 300 K, with one relaxation time. Below, k is in the reciprocal axes of the conventional cell. The figures in these notes are only a guide, and aren't given as values.", "These masses can depend strongly on the U, and with the same U two codes differed by a quarter in one of our tests. Real carriers in such a crystal may hop as small polarons, which are left out.", "In reality an actinide's 5f bands are much changed by spin–orbit coupling and by correlation, which are left out, so the figures for any edge that is made of them are only a rough guide.", "The remaining notes are on the crystal's structure and ground state.", "Nearly all the compounds of Am from which the hull is built are copies of like elements' compounds, so a missing competing phase is likelier than usual.", "A partly filled 5f shell has several states in r²SCAN, and a calculation can end in one that is up to 0.1 eV per atom above the lowest, with another gap and another ranking of the magnetic orders. In our tests against measurement, r²SCAN bound trivalent americium too weakly, by about 0.8 eV for each Am atom, and tetravalent by 0.4. So it can make americium divalent where it really isn't.", "The ground state's moments on americium are the spins alone, without the orbital moments that spin–orbit coupling brings. In trivalent americium, the usual kind, the orbital moment cancels the spin, so americium may really have no moment.", "r²SCAN puts the filled 5f levels of americium too high and the empty ones too low, so the real gap may be much wider than r²SCAN's, as it was by 1.5 to 2 eV in our tests of three dioxides.", "r²SCAN+U can choose the wrong magnetic order, or give one to a crystal that really has none."], "caution": "Some of these results are doubtful; see the notes after them.", "values": {"electron_mass_mₑ": null, "hole_mass_mₑ": null}, "structure": {"cell": {"a": 9.057, "b": 5.212, "c": 4.911, "beta": 103.61}, "sites": [["Co", "2a", 0, 0, 0], ["Co", "2c", 0, 0, 0.5], ["Am", "4i", 0.3265, 0, 0.2805], ["O", "4i", 0.1652, 0, 0.8276], ["O", "8j", 0.0851, 0.2401, 0.2954]], "relaxed_in": "r²SCAN+U (U = 2.3 eV on Co)", "starting_structure": "a guess, made by putting other elements into another crystal's structure, with its cell estimated from like compounds, by learned potentials and a fit to DFT's volumes"}, "ground_state": {"method": "r²SCAN+U", "program": "dft", "energy_above_hull_meV_per_atom": 252, "magnetic_order": "ferromagnetic"}, "notes_on_the_results": {"notes": ["Electrons, whose edge lies at the zone-boundary point k = (1, 0, −0.5): 2.17 mₑ at 5° from a, 2.83 along b and 12.8 at 5° from the normal to the ab plane, with a harmonic mean of 3.36. Their density-of-states mass, that of one band with both spins which would hold as many carriers as all their valleys do, is 2.51 mₑ. At the edge's own wavevector, the next band of its spin lies 0.20 eV higher. Among the states within 0.1 eV of the edge, that vertical distance falls to about 0.06 eV. The other spin's edge lies about 1.75 eV higher.", "Holes, whose edge lies at a point near k = (0.37, 0, −0.08): 2.94 mₑ along b, 4.86 at 8° from the normal to the ab plane and 12.3 at 8° from a, with a harmonic mean of 4.78. Their density-of-states mass, that of one band with both spins which would hold as many carriers as all their valleys do, is 5.04 mₑ. At the edge's own wavevector, the next band of its spin lies 0.29 eV lower. Among the states within 0.1 eV of the edge, that vertical distance falls to zero. The other spin's edge lies about 0.99 eV lower.", "With a gap under 0.1 eV the masses are unsure, since a slight error in the levels could close it, or change a light mass greatly.", "The remaining notes are on the crystal's structure and ground state.", "One compound that might be among its lowest competing phases, Co₃Am₄O₁₀ (structure by analogy, space group P2_1/c, with 68 atoms in its primitive cell), went uncalculated, so the energy above the hull may be too low.", "Another structure of this formula, one built by analogy with a form of EuCoO₃, in space group P2_1/m, lies 138 meV per atom below the crystal."]}, "run_times": {"this_property": ["r²SCAN+U single point with band energies, 6 runs (10 atoms, 800 k-points, spin-polarised): from 40 s (bands at 1 k-point) to 2.9 min (bands at 320 k-points) on 16 vCPUs, summing to 9.7 min.", "BoltzTraP2, band interpolation and Boltzmann transport (10 atoms, 7 bands, 437 irreducible k-points): 15 s on 4 vCPUs (AMD EPYC).", "Together these used 2.6 vCPU-hours."]}}